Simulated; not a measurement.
{"formula": "InAlSb2", "space_group": "I-42d", "property": "point defect", "of": {"defect": "Sb on Al's site"}, "method": {"name": "r²SCAN+rVV10 supercell at one k-point, searched from several starting structures in PBEsol, corrected for its size, and set against HSE06's band edges", "program": "VASP 6.6.1, with our DFT code for the band edges and the permittivity, and pydefect 0.10.1 for the correction", "known_error": "This sort of defect wasn't checked systematically, but donors' levels deeper than 0.1 eV were 0.4 eV from measured ones on average, and anion vacancies' 0.6 eV; formation energies were 0.5 eV off for Schottky and Frenkel pairs, nearly all in halides, and a like calculation of neutral oxygen vacancies was 0.8 eV off."}, "notes": ["Charges from +2 to −4 were calculated, in a supercell of 48 atoms whose images lie 11.8 Å apart. There, at one mean-value k-point, away from Γ, VASP relaxed 23 defect structures with PBEsol, and then, with r²SCAN+rVV10, the best at each charge that the defect held. A relaxation stops, often at its first step in the second functional, once it is predicted to gain under 4 meV more in the first or 8 meV in the second, and that gain is counted. One that runs out of steps may have up to 50 meV left. The size correction (after Kumagai and Oba) uses a static permittivity of 13.6 to 13.8 by axis.", "Only the nearest neighbours are listed, so longer bonds may be left out.", "The remaining notes are on the crystal's structure and ground state.", "Without spin–orbit coupling, a narrow gap in r²SCAN+rVV10 of a compound of Sb, Te, Hg or Tl can be too wide as well as too narrow.", "With spin–orbit coupling a gap in r²SCAN+rVV10 is usually too narrow, so it needn't be nearer the real one than the gap without."], "caution": "Some of these results are doubtful; see the notes after them.", "structure": {"cell": {"a": 6.335, "c": 12.634}, "sites": [["In", "4a", 0, 0, 0], ["Al", "4b", 0, 0, 0.5], ["Sb", "8d", 0.271, 0.25, 0.125]], "relaxed_in": "r²SCAN+rVV10", "starting_structure": "a calculated one from the Alexandria database"}, "values": {"host_band_gap_eV": 1.33, "stable_charges": [2, 1, 0], "transition_levels": [{"charges": "+2/+1", "above_valence_band_eV": 0.43, "below_conduction_band_eV": 0.9}, {"charges": "+1/0", "above_valence_band_eV": 0.81, "below_conduction_band_eV": 0.52}], "formation_energy_with_fermi_level_at_valence_band_top_eV": {"+2": 0.38, "+1": 0.8, "0": 1.61, "-1": 2.99, "-2": 4.45, "-3": 6.23}, "formation_energy_with_fermi_level_in_mid_gap_eV": 1.47, "growth_for_these_energies": {"favours_the_defect": "most", "chemical_potentials_from_elements_at_0_K_eV": {"Sb": 0.0, "Al": -0.48}, "in_equilibrium_with": ["elemental Sb", "solid InSb from the Materials Project"]}, "opposite_growth": {"chemical_potentials_from_elements_at_0_K_eV": {"Sb": -0.41, "Al": -0.07}, "in_equilibrium_with": ["elemental In", "solid AlSb from the Materials Project"], "adds_to_formation_energy_eV": 0.82}, "unpaired_electrons": {"+2": 0, "+1": 1, "0": 0}, "capture_of_a_carrier": {"charge_before": 0, "captures": "hole", "zero_phonon_line_eV": 0.81, "relaxation_energy_eV": 0.8, "mean_phonon_energy_meV": null, "huang_rhys_factor": null, "classical_barrier_to_nonradiative_capture_eV": null, "emission_peak_if_radiative_eV": null, "emission_width_at_300_K_eV": null}}, "ground_state": {"method": "r²SCAN+rVV10", "program": "our DFT code", "energy_above_hull_meV_per_atom": 0, "magnetic_order": "none"}, "notes_on_the_results": {"notes": ["Aligned by the mean electrostatic potential, HSE06's valence-band top lies 0.17 eV below r²SCAN+rVV10's, and its conduction-band bottom 0.07 eV above r²SCAN+rVV10's, whose gap is 1.09 eV with the supercell's settings. These values leave out spin–orbit coupling, which narrows the ground state's gap by 0.20 eV. Unless it is said below, a deep level stays put while those edges move, so its depth changes by that edge's shift.", "No negative state was found to be stable in the gap (though the crossing (0/−1) lies only 0.05 eV inside the conduction band).", "At a charge of +2, it has 4 Sb at 2.84 Å, where Al had 4 Sb at 2.67 Å. At a charge of +1, with one unpaired electron and 79% of the atoms' spin on five Sb, it has 4 Sb at 2.89 Å, where Al had 4 Sb at 2.67 Å. At a charge of 0, it has 3 Sb at 2.82 to 2.84 Å, 1 Al at 3.37 Å and 1 In at 3.41 Å, where Al had 4 Sb at 2.67 Å (of which 1 Sb is now 3.94 Å away), and lies 1.7 Å off the site.", "At a charge of −2 it or the atoms near it can rearrange, but the best such structure that was found misses being stable by 0.18 eV where it comes nearest: it has 4 Sb at 2.91 to 3.42 Å and 1 In at 2.93 Å, where Al had 4 Sb at 2.67 Å, and lies 1.1 Å off the site, and one Sb atom has moved 1.3 Å away from the defect's site.", "At a charge of 0 the defect can capture a hole from the valence-band top, which frees 0.81 eV. The atoms then rearrange, by 20.3 amu^½ Å in mass-weighted distance, and give 0.80 eV to phonons, so the emission peaks at 0.00 eV. An atom moves by 1.5 Å or more, so that distance is too long if a like site lies nearer. By the forces that set off that motion, the phonons' mean energy is 4 meV, and so the Huang–Rhys factor is 180. That makes the band 0.14 eV wide at half its height in the cold, and 0.48 eV at 300 K. The two states' parabolas cross 0.00 eV up, which is the classical barrier to capture without light. Any error in HSE06's gap passes into these energies. One pair of parabolas doesn't describe so long a move, so the phonons' energy, the Huang–Rhys factor and the barrier can't be trusted. By these energies so much of what the capture frees goes to phonons that it would hardly give light, so its peak and width are only for information. In our tests in GaN, this method's emission peaks were 0.15 to 0.9 eV too low.", "At a charge of −4 at least one starting structure didn't settle, or rearranged the whole cell, and is left out.", "With the Fermi level at the valence-band top, the formation energy is 8.04 eV at a charge of −4. By these runs that charge is never stable, and in a larger cell the defect may not keep it."]}, "run_times": {"this_property": ["Our DFT code, r²SCAN single point, 2 runs (8 atoms): 6 s (36 k-points) and 11 s (147 k-points) on 4 vCPUs (AMD EPYC).", "Our DFT code, r²SCAN single point with band energies, 3 runs (8 atoms): from 6 s (36 k-points, bands at 7 k-points) to 11 s (36 k-points, bands at 39 k-points) on 4 vCPUs (AMD EPYC), summing to 26 s.", "Our DFT code, HSE06 single point with band energies (8 atoms, 75 k-points, bands at 2 k-points): 57 s on 16 vCPUs (AMD EPYC).", "Our DFT code, r²SCAN DFPT Γ-point phonons, permittivity and Born charges with their ground state (8 atoms, 5×5×5 k-mesh, further k-points of its own for the field's response): 41 s on 16 vCPUs (AMD EPYC).", "pydefect, finite-size charge corrections, 27 runs: 1 to 3 s each on 4 vCPUs (AMD EPYC), summing to 59 s.", "Its runs, timed or not, include those on the perfect crystal, and any on an element, but not those behind its hull of competing phases."]}}